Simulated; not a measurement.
{"formula": "Sc5Ge3", "space_group": "P6_3/mcm", "property": "relaxed structure and ground state", "method": {"name": "LDA", "program": "dft", "in_general": "The crystal is relaxed with density functional theory in a plane-wave PAW code, using LDA, the local density approximation, with spin. DFT starts from a learned potential's guess (PET-MAD or PET-OMat) where that lies near the starting structure, and from the starting structure too where the guess goes far. A few collinear magnetic orders are tried wherever a moment survives, and the relaxation keeps the starting symmetry unless such an order lowers it. All this is at 0 K, for perfectly ordered crystals, without zero-point energy, spin–orbit coupling, a Hubbard U or long-range dispersion forces.", "caveats": ["Its PAW files were made for PBE, and in tests two programs' LDA formation energies typically differed by 0.01 eV per atom, and by 0.02 in oxides."]}, "values": {"volume_Å3_per_atom": 18.91, "density_g_per_cm3": 4.86, "formation_energy_eV_per_atom": -0.925, "band_gap_eV": 0.0, "magnetic_order": "none"}, "structure": {"cell": {"a": 7.795, "c": 5.751}, "sites": [["Sc", "4d", "1/3", "2/3", 0], ["Sc", "6g", 0.2404, 0, 0.25], ["Ge", "6g", 0.606, 0, 0.25]], "relaxed_in": "LDA", "starting_structure": "a calculated one from the Materials Project", "before_relaxation": {"space_group": "P6_3/mcm", "cell": {"a": 7.943, "c": 5.912}, "sites": [["Sc", "4d", "1/3", "2/3", 0], ["Sc", "6g", 0.2408, 0, 0.25], ["Ge", "6g", 0.6067, 0, 0.25]]}}, "notes_on_the_results": {"notes": ["Relaxed Sc₅Ge₃: space group P6_3/mcm, 16 atoms in the primitive cell, 18.91 Å³ per atom, 4.86 g/cm³", "Neighbours: Sc1 has 6 Ge at 2.80 Å and 8 Sc (2 at 2.88 and 6 at 3.35 Å). Sc2 has 5 Ge (2 at 2.68, 1 at 2.85 and 2 at 3.11 Å) and 10 Sc (2 at 3.25, 4 at 3.35 and 4 at 3.43 Å). Ge has 9 Sc at 2.68 to 3.11 Å. The shortest Ge–Ge distance is 3.32 Å.", "Formation energy: −0.925 eV per atom, from hcp Sc (space group P6_3/mmc) and Ge (space group Fd-3m).", "Magnetism: no moments. No lower state came from starting with parallel spins.", "Band gap (LDA): none, so it is a metal. The density of states at the Fermi level, averaged over about 0.1 eV, is 0.57 per eV per atom."]}, "run_times": {"this_calculation": ["LDA single point, 5 runs (16 atoms): from 20 s (150 k-points, light settings) to 48 s (150 k-points, spin-polarised, light settings) on 4 vCPUs (Intel Xeon), summing to 3.1 min.", "LDA relaxation (16 atoms, 175 k-points, 5 steps): 32 s on 16 vCPUs (Intel Xeon).", "LDA single point with band energies (16 atoms, 175 k-points, bands at 96 k-points): 17 s on 16 vCPUs (AMD EPYC).", "Together these used 25 vCPU-minutes."]}}